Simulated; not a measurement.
{"formula": "SrCa3Ge2", "space_group": "Pmc2_1", "property": "point defect", "of": {"defect": "Sr vacancy"}, "method": {"name": "r²SCAN supercell at one k-point, searched from several starting structures in PBEsol, corrected for its size, and set against HSE06's band edges", "program": "VASP 6.6.1, with our DFT code for the band edges and the permittivity, and pydefect 0.10.1 for the correction"}, "notes": ["Charges from +2 to −2 were calculated, in a supercell of 48 atoms whose images lie 12.0 Å apart. There, at one mean-value k-point, away from Γ, VASP relaxed 16 defect structures with PBEsol, and then, with r²SCAN, the best at each charge that the defect held. A relaxation stops, often at its first step in the second functional, once it is predicted to gain under 4 meV more in the first or 8 meV in the second, and that gain is counted. One that runs out of steps may have up to 50 meV left. The size correction (after Kumagai and Oba) uses a static permittivity of 23 to 26 by axis."], "caution": "Some of these results are doubtful; see the notes after them.", "structure": {"cell": {"a": 4.894, "b": 9.051, "c": 7.909}, "sites": [["Sr", "2a", 0, 0.071, 0], ["Ca", "2a", 0, 0.33, 0.3693], ["Ca", "2b", 0.5, 0.1798, 0.6684], ["Ca", "2b", 0.5, 0.4262, 0.0429], ["Ge", "2a", 0, 0.3563, 0.7557], ["Ge", "2b", 0.5, 0.1489, 0.2795]], "relaxed_in": "r²SCAN", "starting_structure": "a calculated one from the Alexandria database"}, "values": {"host_band_gap_eV": 0.82, "stable_charges": [1, -2], "further_charges_may_be_stable": true, "transition_levels": [{"charges": "+1/-2", "above_valence_band_eV": 0.05, "below_conduction_band_eV": 0.76}], "formation_energy_with_fermi_level_at_valence_band_top_eV": {"+2": 2.42, "+1": 2.13, "-2": 2.29}, "formation_energy_with_fermi_level_in_mid_gap_eV": 1.47, "growth_for_these_energies": {"favours_the_defect": "most", "chemical_potentials_from_elements_at_0_K_eV": {"Sr": -0.67}, "in_equilibrium_with": ["the phases into which the crystal would decompose, in its place", "solid SrCaGe from the Materials Project", "solid CaGe from the Materials Project"]}, "opposite_growth": {"chemical_potentials_from_elements_at_0_K_eV": {"Sr": -0.01}, "in_equilibrium_with": ["the phases into which the crystal would decompose, in its place", "elemental Ca", "solid Ca₂Ge from the Materials Project", "solid SrCaGe from the Materials Project"], "adds_to_formation_energy_eV": 0.66}, "unpaired_electrons": {"+1": 1, "-2": 0}}, "ground_state": {"method": "r²SCAN", "program": "our DFT code", "energy_above_hull_meV_per_atom": 6, "magnetic_order": "none"}, "notes_on_the_results": {"notes": ["Aligned by the mean electrostatic potential, HSE06's valence-band top lies 0.09 eV below r²SCAN's, and its conduction-band bottom 0.04 eV above r²SCAN's, whose gap is 0.69 eV with the supercell's settings. Unless it is said below, a deep level stays put while those edges move, so its depth changes by that edge's shift.", "The level (+1/−2) takes more than one electron at once, but there the charge 0 lies 0.06 eV higher by a hydrogen-like estimate and −1 lies 0.01 eV higher by a hydrogen-like estimate, so near that a negative U isn't shown.", "At a charge of −2, its 5 nearest Ge (at first 3.23 to 3.60 Å away) move about 0.2 Å outwards, and its 6 nearest Ca (at first 3.59 to 3.77 Å away) move by up to 0.4 Å inwards. At a charge of +1, with one unpaired electron and 59% of the atoms' spin on four Ge and four Ca, one Ge atom nearby moves 3.6 Å, into the empty site, and then has 2 Ge at 2.73 to 2.77 Å, 5 Ca at 3.01 to 3.15 Å and 1 Sr at 3.18 Å.", "These energies put the crystal 6 meV per atom above its competing phases of other formulas, which is within the functional's error, so it is taken as level with them, which narrows the chemical potentials' range or fixes them.", "At a charge of +2 and 0 at least one starting structure didn't settle, or rearranged the whole cell, and is left out. At a charge of 0 or above, the vacancy's holes can bond the anions around it in many ways. So further starting structures brought those anions together, or moved one towards the empty site. The most promising new structures, if any, were also relaxed in r²SCAN, and count where it finds them clearly lower. A still lower one isn't ruled out.", "At a charge of +2, where it isn't stable, the last carriers may be the band's own, which only so small a cell holds near the defect. The level (+1/−2) lies so near the valence-band top that the charge +1 may not be stable. At a charge of +1 it has in effect become Ge on Sr's site beside a vacancy of Ge. No barrier to that change was calculated, so a plain vacancy may persist, with other levels. Only the nearest neighbours are listed, so longer bonds may be left out.", "The remaining notes are on the crystal's structure and ground state.", "At its size, the gap in r²SCAN is typically 20 to 40% too narrow, by our tests, and can be under half the real one."], "on_the_method": {"known_error": "This sort of defect wasn't checked systematically, but donors' levels deeper than 0.1 eV were 0.4 eV from measured ones on average, and anion vacancies' 0.6 eV; formation energies were 0.5 eV off for Schottky and Frenkel pairs, nearly all in halides, and a like calculation of neutral oxygen vacancies was 0.8 eV off."}}, "run_times": {"this_property": ["Our DFT code, r²SCAN single point (12 atoms, 45 k-points): 31 s on 4 vCPUs (Intel Xeon).", "Our DFT code, HSE06 single point with band energies (12 atoms, 54 k-points, bands at 2 k-points): 3.1 min on 16 vCPUs (AMD EPYC).", "Our DFT code, r²SCAN single point with band energies (12 atoms, 72 k-points, bands at 4 k-points): 28 s on 4 vCPUs (Intel Xeon).", "Our DFT code, r²SCAN DFPT Γ-point phonons, permittivity and Born charges with their ground state (12 atoms, 108 k-points, further k-points of its own for the field's response): 2.1 min on 16 vCPUs (AMD EPYC).", "pydefect, finite-size charge corrections, 14 runs: 2 to 3 s each on 4 vCPUs (AMD EPYC), summing to 29 s.", "Its runs, timed or not, include those on the perfect crystal, and any on an element, but not those behind its hull of competing phases."]}}